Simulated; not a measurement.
{"material": "amorphous P₀.₇Ti₀.₃O₂.₃₅ on 4H-SiC", "family": "amorphous insulators on GaN and silicon carbide", "design": {"channel": "4H-SiC", "host": "P", "guest": "Ti", "share": 0.3, "nitrogen": 0}, "what": "one periodic stack of amorphous P₀.₇Ti₀.₃O₂.₃₅ and 4H-SiC(0001), with two interfaces", "formula": "Ti9C120H24O85P22Si120", "method": "Quenched from the melt with the learned potential PET-MAD, and partly relaxed in r²SCAN with the channel's inner planes held. The barriers use this stack's line-up, HSE06 edges for the channel, and dielectric-dependent PBE0 edges for the vibrating glass. The channel is two mirrored halves, whose backs are capped with hydrogen and face each other across a gap.", "check_against_measurements": {"summary": "Barriers for holes were compared with 18 photoemission values from three groups, mostly of simple oxides on GaN. A change of insulator within one group's values was 0.63 eV off, against 1.03 eV for predicting no change, but among the metal oxides alone it was hardly better than predicting no change. Barriers for electrons failed the same check (1.6 eV off, no better than no change), and oxynitrides, the interface's own dipole and the other properties are unchecked.", "properties": {"barrier for holes": {"bar": "missed, with an error in a change of 0.63 eV, where 0.5 was allowed and predicting no change gives 1.03", "least_change_taken_as_resolved": "0.65 eV"}}, "failed": {"barrier for electrons": "an error in a change of 1.63 eV, against a bar of 0.50 and 1.60 for predicting no change"}}, "known_limit": "Against 12 measured cases on GaN and SiC, ten of this method's conduction edges were within about 0.8 eV, as often high as low. MgO's was about 3 eV too low, and that of an oxide of Al and Ti 1.5 eV too high. So a change in the barrier for electrons between insulators was no better than predicting none.", "caveats": ["By our own rule, a cell is partly crystallised if its cations' strongest Bragg peak is over half a perfect crystal's. Glassy ones have 0.15 to 0.4 of it, and some lie between.", "The hybrid's gaps of these glasses can miss those of real films by about 2 eV either way. Silica's is 9.9 eV against a measured 8.9 (Afanas'ev and Stesmans, 2000), and MgO's barriers on GaN are 2.3 eV for holes and 0.1 for electrons, against a measured 1.2 and 2.8 (Supardan and colleagues, 2019)."], "quench_ps": 13.8, "partly_crystallised": false, "strongest_bragg_peak_of_the_cations": 0.203, "barriers_ev": {"electrons": 2.432, "holes": 0.61}, "r2scan_gap_at_one_k_point_ev": 1.708, "largest_force_left_ev_angstrom": 0.128, "structure_from_learned_potential": {"lattice_angstrom": [[9.228, 5.328, 0.0], [-9.228, 5.328, 0.0], [0.0, 0.0, 47.573]], "sites_fractional": [["Si", 0.0011, 0.5027, 0.5734], ["Si", 0.1725, 0.8382, 0.5759], ["Si", 0.0026, 0.007, 0.5773], ["Si", 0.1653, 0.3382, 0.5745], ["Si", 0.336, 0.669, 0.5795], ["Si", 0.3343, 0.1646, 0.5748], ["Si", 0.5021, 0.4999, 0.5764], ["Si", 0.6669, 0.8379, 0.5761], ["Si", 0.4957, 0.9999, 0.5749], ["Si", 0.6664, 0.3356, 0.5746], ["Si", 0.8296, 0.6635, 0.5764], ["Si", 0.8351, 0.1713, 0.5734], ["C", 0.1681, 0.6695, 0.5634], ["C", 0.3327, 0.0007, 0.5606], ["C", 0.1682, 0.1703, 0.5635], ["C", 0.3359, 0.5009, 0.564], ["C", 0.501, 0.8359, 0.5632], ["C", 0.4995, 0.3336, 0.5624], ["C", 0.6665, 0.669, 0.5635], ["C", 0.8356, 0.0032, 0.5631], ["C", 0.6657, 0.1678, 0.5632], ["C", 0.8335, 0.5017, 0.562], ["C", 0.9991, 0.8347, 0.5656], ["C", 0.0006, 0.3364, 0.5604], ["Si", 0.1677, 0.6676, 0.5234], ["Si", 0.3331, 0.9996, 0.5221], ["Si", 0.1669, 0.1673, 0.5231], ["Si", 0.3341, 0.5005, 0.5236], ["Si", 0.4997, 0.8333, 0.5235], ["Si", 0.4994, 0.3333, 0.5228], ["Si", 0.6662, 0.6671, 0.5233], ["Si", 0.8338, 0.0003, 0.523], ["Si", 0.6661, 0.1667, 0.5228], ["Si", 0.8334, 0.5006, 0.5225], ["Si", 0.9996, 0.8335, 0.5239], ["Si", 0.0003, 0.334, 0.5217], ["C", 0.1667, 0.5, 0.51], ["C", 0.3333, 0.8333, 0.51], ["C", 0.1667, 1.0, 0.51], ["C", 0.3333, 0.3333, 0.51], ["C", 0.5, 0.6667, 0.51], ["C", 0.5, 0.1667, 0.51], ["C", 0.6667, 0.5, 0.51], ["C", 0.8333, 0.8333, 0.51], ["C", 0.6667, 1.0, 0.51], ["C", 0.8333, 0.3333, 0.51], ["C", 0.0, 0.6667, 0.51], ["C", 0.0, 0.1667, 0.51], ["Si", 0.1667, 0.5, 0.4702], ["Si", 0.3333, 0.8333, 0.4702], ["Si", 0.1667, 1.0, 0.4702], ["Si", 0.3333, 0.3333, 0.4702], ["Si", 0.5, 0.6667, 0.4702], ["Si", 0.5, 0.1667, 0.4702], ["Si", 0.6667, 0.5, 0.4702], ["Si", 0.8333, 0.8333, 0.4702], ["Si", 0.6667, 1.0, 0.4702], ["Si", 0.8333, 0.3333, 0.4702], ["Si", 0.0, 0.6667, 0.4702], ["Si", 0.0, 0.1667, 0.4702], ["C", 0.1667, 0.6667, 0.4569], ["C", 0.3333, 0.0, 0.4569], ["C", 0.1667, 0.1667, 0.4569], ["C", 0.3333, 0.5, 0.4569], ["C", 0.5, 0.8333, 0.4569], ["C", 0.5, 0.3333, 0.4569], ["C", 0.6667, 0.6667, 0.4569], ["C", 0.8333, 0.0, 0.4569], ["C", 0.6667, 0.1667, 0.4569], ["C", 0.8333, 0.5, 0.4569], ["C", 0.0, 0.8333, 0.4569], ["C", 0.0, 0.3333, 0.4569], ["Si", 0.1667, 0.6667, 0.4173], ["Si", 0.3333, 0.0, 0.4173], ["Si", 0.1667, 0.1667, 0.4173], ["Si", 0.3333, 0.5, 0.4173], ["Si", 0.5, 0.8333, 0.4173], ["Si", 0.5, 0.3333, 0.4173], ["Si", 0.6667, 0.6667, 0.4173], ["Si", 0.8333, 0.0, 0.4173], ["Si", 0.6667, 0.1667, 0.4173], ["Si", 0.8333, 0.5, 0.4173], ["Si", 0.0, 0.8333, 0.4173], ["Si", 0.0, 0.3333, 0.4173], ["C", 1.0, 0.5, 0.4042], ["C", 0.1667, 0.8333, 0.4042], ["C", 0.0, 0.0, 0.4042], ["C", 0.1667, 0.3333, 0.4042], ["C", 0.3333, 0.6667, 0.4042], ["C", 0.3333, 0.1667, 0.4042], ["C", 0.5, 0.5, 0.4042], ["C", 0.6667, 0.8333, 0.4042], ["C", 0.5, 1.0, 0.4042], ["C", 0.6667, 0.3333, 0.4042], ["C", 0.8333, 0.6667, 0.4042], ["C", 0.8333, 0.1667, 0.4042], ["Si", 1.0, 0.5, 0.3643], ["Si", 0.1667, 0.8333, 0.3643], ["Si", 0.0, 0.0, 0.3643], ["Si", 0.1667, 0.3333, 0.3643], ["Si", 0.3333, 0.6667, 0.3643], ["Si", 0.3333, 0.1667, 0.3643], ["Si", 0.5, 0.5, 0.3643], ["Si", 0.6667, 0.8333, 0.3643], ["Si", 0.5, 1.0, 0.3643], ["Si", 0.6667, 0.3333, 0.3643], ["Si", 0.8333, 0.6667, 0.3643], ["Si", 0.8333, 0.1667, 0.3643], ["C", 0.1667, 0.6667, 0.3511], ["C", 0.3333, 0.0, 0.3511], ["C", 0.1667, 0.1667, 0.3511], ["C", 0.3333, 0.5, 0.3511], ["C", 0.5, 0.8333, 0.3511], ["C", 0.5, 0.3333, 0.3511], ["C", 0.6667, 0.6667, 0.3511], ["C", 0.8333, 0.0, 0.3511], ["C", 0.6667, 0.1667, 0.3511], ["C", 0.8333, 0.5, 0.3511], ["C", 0.0, 0.8333, 0.3511], ["C", 0.0, 0.3333, 0.3511], ["H", 0.1667, 0.6667, 0.3286], ["H", 0.3333, 0.0, 0.3286], ["H", 0.1667, 0.1667, 0.3286], ["H", 0.3333, 0.5, 0.3286], ["H", 0.5, 0.8333, 0.3286], ["H", 0.5, 0.3333, 0.3286], ["H", 0.6667, 0.6667, 0.3286], ["H", 0.8333, 0.0, 0.3286], ["H", 0.6667, 0.1667, 0.3286], ["H", 0.8333, 0.5, 0.3286], ["H", 0.0, 0.8333, 0.3286], ["H", 0.0, 0.3333, 0.3286], ["Si", 0.9973, 0.499, 0.0011], ["Si", 0.1697, 0.8336, 0.0], ["Si", 0.9987, 0.0031, 0.0004], ["Si", 0.1644, 0.3312, 0.9991], ["Si", 0.3297, 0.6704, 0.9998], ["Si", 0.325, 0.166, 0.9968], ["Si", 0.5035, 0.5038, 0.9992], ["Si", 0.6644, 0.8285, 0.9993], ["Si", 0.5048, 0.0062, 0.0014], ["Si", 0.6653, 0.3293, 0.0003], ["Si", 0.8368, 0.6691, 0.0018], ["Si", 0.8291, 0.1658, 0.0011], ["C", 0.1638, 0.6656, 0.0138], ["C", 0.3341, 0.0027, 0.0121], ["C", 0.1652, 0.1677, 0.0138], ["C", 0.3336, 0.5026, 0.0113], ["C", 0.4998, 0.834, 0.0124], ["C", 0.4975, 0.3327, 0.011], ["C", 0.6682, 0.667, 0.0137], ["C", 0.8283, 0.9973, 0.0128], ["C", 0.6673, 0.1686, 0.0155], ["C", 0.8308, 0.4986, 0.0133], ["C", 0.0037, 0.8366, 0.0129], ["C", 0.9986, 0.3328, 0.0129], ["Si", 0.1663, 0.6665, 0.0533], ["Si", 0.3332, 0.0011, 0.0525], ["Si", 0.1668, 0.1669, 0.0528], ["Si", 0.3334, 0.5003, 0.0522], ["Si", 0.5002, 0.8334, 0.0528], ["Si", 0.499, 0.3328, 0.0521], ["Si", 0.6667, 0.6667, 0.0532], ["Si", 0.8321, 0.9993, 0.0529], ["Si", 0.6668, 0.1671, 0.054], ["Si", 0.8326, 0.4993, 0.0532], ["Si", 0.0013, 0.8345, 0.053], ["Si", 0.9999, 0.333, 0.0529], ["C", 0.1667, 0.5, 0.066], ["C", 0.3333, 0.8333, 0.066], ["C", 0.1667, 1.0, 0.066], ["C", 0.3333, 0.3333, 0.066], ["C", 0.5, 0.6667, 0.066], ["C", 0.5, 0.1667, 0.066], ["C", 0.6667, 0.5, 0.066], ["C", 0.8333, 0.8333, 0.066], ["C", 0.6667, 1.0, 0.066], ["C", 0.8333, 0.3333, 0.066], ["C", 0.0, 0.6667, 0.066], ["C", 0.0, 0.1667, 0.066], ["Si", 0.1667, 0.5, 0.1059], ["Si", 0.3333, 0.8333, 0.1059], ["Si", 0.1667, 1.0, 0.1059], ["Si", 0.3333, 0.3333, 0.1059], ["Si", 0.5, 0.6667, 0.1059], ["Si", 0.5, 0.1667, 0.1059], ["Si", 0.6667, 0.5, 0.1059], ["Si", 0.8333, 0.8333, 0.1059], ["Si", 0.6667, 1.0, 0.1059], ["Si", 0.8333, 0.3333, 0.1059], ["Si", 0.0, 0.6667, 0.1059], ["Si", 0.0, 0.1667, 0.1059], ["C", 0.1667, 0.6667, 0.1191], ["C", 0.3333, 0.0, 0.1191], ["C", 0.1667, 0.1667, 0.1191], ["C", 0.3333, 0.5, 0.1191], ["C", 0.5, 0.8333, 0.1191], ["C", 0.5, 0.3333, 0.1191], ["C", 0.6667, 0.6667, 0.1191], ["C", 0.8333, 0.0, 0.1191], ["C", 0.6667, 0.1667, 0.1191], ["C", 0.8333, 0.5, 0.1191], ["C", 0.0, 0.8333, 0.1191], ["C", 0.0, 0.3333, 0.1191], ["Si", 0.1667, 0.6667, 0.1588], ["Si", 0.3333, 0.0, 0.1588], ["Si", 0.1667, 0.1667, 0.1588], ["Si", 0.3333, 0.5, 0.1588], ["Si", 0.5, 0.8333, 0.1588], ["Si", 0.5, 0.3333, 0.1588], ["Si", 0.6667, 0.6667, 0.1588], ["Si", 0.8333, 0.0, 0.1588], ["Si", 0.6667, 0.1667, 0.1588], ["Si", 0.8333, 0.5, 0.1588], ["Si", 0.0, 0.8333, 0.1588], ["Si", 0.0, 0.3333, 0.1588], ["C", 1.0, 0.5, 0.1719], ["C", 0.1667, 0.8333, 0.1719], ["C", 0.0, 0.0, 0.1719], ["C", 0.1667, 0.3333, 0.1719], ["C", 0.3333, 0.6667, 0.1719], ["C", 0.3333, 0.1667, 0.1719], ["C", 0.5, 0.5, 0.1719], ["C", 0.6667, 0.8333, 0.1719], ["C", 0.5, 1.0, 0.1719], ["C", 0.6667, 0.3333, 0.1719], ["C", 0.8333, 0.6667, 0.1719], ["C", 0.8333, 0.1667, 0.1719], ["Si", 1.0, 0.5, 0.2117], ["Si", 0.1667, 0.8333, 0.2117], ["Si", 0.0, 0.0, 0.2117], ["Si", 0.1667, 0.3333, 0.2117], ["Si", 0.3333, 0.6667, 0.2117], ["Si", 0.3333, 0.1667, 0.2117], ["Si", 0.5, 0.5, 0.2117], ["Si", 0.6667, 0.8333, 0.2117], ["Si", 0.5, 1.0, 0.2117], ["Si", 0.6667, 0.3333, 0.2117], ["Si", 0.8333, 0.6667, 0.2117], ["Si", 0.8333, 0.1667, 0.2117], ["C", 0.1667, 0.6667, 0.225], ["C", 0.3333, 0.0, 0.225], ["C", 0.1667, 0.1667, 0.225], ["C", 0.3333, 0.5, 0.225], ["C", 0.5, 0.8333, 0.225], ["C", 0.5, 0.3333, 0.225], ["C", 0.6667, 0.6667, 0.225], ["C", 0.8333, 0.0, 0.225], ["C", 0.6667, 0.1667, 0.225], ["C", 0.8333, 0.5, 0.225], ["C", 0.0, 0.8333, 0.225], ["C", 0.0, 0.3333, 0.225], ["H", 0.1667, 0.6667, 0.2475], ["H", 0.3333, 0.0, 0.2475], ["H", 0.1667, 0.1667, 0.2475], ["H", 0.3333, 0.5, 0.2475], ["H", 0.5, 0.8333, 0.2475], ["H", 0.5, 0.3333, 0.2475], ["H", 0.6667, 0.6667, 0.2475], ["H", 0.8333, 0.0, 0.2475], ["H", 0.6667, 0.1667, 0.2475], ["H", 0.8333, 0.5, 0.2475], ["H", 0.0, 0.8333, 0.2475], ["H", 0.0, 0.3333, 0.2475], ["O", 0.1161, 0.1011, 0.8367], ["O", 0.6106, 0.1719, 0.8406], ["P", 0.9901, 0.3397, 0.6199], ["Ti", 0.9611, 0.259, 0.8869], ["Ti", 0.6725, 0.463, 0.6981], ["O", 0.1941, 0.1365, 0.7203], ["O", 0.2968, 0.1621, 0.9634], ["O", 0.8244, 0.8463, 0.7713], ["O", 0.6645, 0.4634, 0.6547], ["O", 0.3719, 0.8812, 0.9261], ["O", 0.1001, 0.3594, 0.8677], ["O", 0.6923, 0.2268, 0.7638], ["O", 0.0203, 0.8737, 0.807], ["O", 0.9541, 0.3036, 0.7655], ["O", 0.9891, 0.0121, 0.9667], ["Ti", 0.4293, 0.1135, 0.8236], ["O", 0.2024, 0.8702, 0.61], ["O", 0.4448, 0.6198, 0.7011], ["P", 0.0695, 0.9878, 0.7259], ["O", 0.0021, 0.8504, 0.8607], ["O", 0.974, 0.3306, 0.6515], ["O", 0.6544, 0.6047, 0.717], ["O", 0.6889, 0.7236, 0.6533], ["P", 0.6686, 0.1637, 0.9521], ["P", 0.9757, 0.9379, 0.7821], ["O", 0.3354, 0.1418, 0.6092], ["O", 0.5908, 0.9043, 0.6529], ["O", 0.498, 0.333, 0.7054], ["O", 0.8494, 0.0018, 0.6497], ["P", 0.6665, 0.4888, 0.6243], ["P", 0.5163, 0.601, 0.7279], ["O", 0.3839, 0.2472, 0.8205], ["O", 0.8449, 0.4816, 0.7786], ["P", 0.4243, 0.9876, 0.7583], ["O", 0.9902, 0.5018, 0.9666], ["O", 0.9173, 0.9559, 0.721], ["O", 0.0502, 0.1718, 0.9134], ["O", 0.8045, 0.1645, 0.9667], ["P", 0.5812, 0.6626, 0.9439], ["O", 0.2812, 0.2391, 0.7732], ["Ti", 0.1256, 0.1577, 0.9443], ["O", 0.021, 0.0943, 0.7882], ["P", 0.09, 0.315, 0.6733], ["O", 0.5342, 0.033, 0.9673], ["O", 0.849, 0.6726, 0.9678], ["O", 0.0166, 0.0379, 0.6113], ["P", 0.1714, 0.6814, 0.752], ["O", 0.4757, 0.0112, 0.609], ["Ti", 0.2007, 0.2386, 0.8069], ["O", 0.9888, 0.475, 0.6087], ["P", 0.2681, 0.7735, 0.9448], ["O", 0.1289, 0.3418, 0.6092], ["O", 0.8283, 0.3449, 0.8724], ["Ti", 0.0067, 0.4181, 0.7969], ["O", 0.4747, 0.6545, 0.9242], ["O", 0.0799, 0.9409, 0.7572], ["O", 0.8771, 0.5592, 0.9257], ["O", 0.5222, 0.9401, 0.7467], ["P", 0.5739, 0.9502, 0.6856], ["O", 0.5318, 0.4919, 0.6112], ["O", 0.128, 0.6748, 0.687], ["O", 0.8591, 0.3137, 0.8209], ["O", 0.9894, 0.8352, 0.9253], ["P", 0.3393, 0.0071, 0.6241], ["O", 0.1431, 0.6457, 0.9267], ["P", 0.0081, 0.0306, 0.6447], ["O", 0.4035, 0.4587, 0.7407], ["O", 0.8556, 0.2015, 0.6083], ["O", 0.6126, 0.1019, 0.6858], ["O", 0.6704, 0.16, 0.9218], ["P", 0.8038, 0.1743, 0.7589], ["O", 0.7129, 0.6657, 0.9267], ["O", 0.7564, 0.0383, 0.7763], ["O", 0.3398, 0.6673, 0.6119], ["P", 0.0294, 0.7108, 0.7037], ["O", 0.4382, 0.028, 0.7897], ["O", 0.0251, 0.2671, 0.7007], ["O", 0.4074, 0.8359, 0.6884], ["O", 0.1324, 0.6076, 0.7799], ["O", 0.1527, 0.3186, 0.9652], ["P", 0.8697, 0.7006, 0.9355], ["O", 0.9685, 0.3824, 0.9203], ["O", 0.2438, 0.6249, 0.732], ["O", 0.6541, 0.8, 0.9645], ["P", 0.6973, 0.8557, 0.643], ["O", 0.7989, 0.1216, 0.7294], ["P", 0.0936, 0.9466, 0.8387], ["O", 0.5273, 0.5278, 0.9646], ["O", 0.4076, 0.0984, 0.7413], ["O", 0.8148, 0.1234, 0.8578], ["O", 0.1064, 0.1944, 0.655], ["O", 0.1476, 0.3793, 0.8066], ["Ti", 0.386, 0.2682, 0.7421], ["O", 0.687, 0.8598, 0.61], ["O", 0.0322, 0.6612, 0.7358], ["O", 0.1807, 0.8207, 0.9655], ["Ti", 0.7281, 0.9202, 0.7416], ["O", 0.1023, 0.88, 0.7079], ["O", 0.2627, 0.8456, 0.7568], ["Ti", 0.2907, 0.6431, 0.6931], ["O", 0.5745, 0.3725, 0.7638], ["O", 0.2501, 0.9664, 0.836], ["P", 0.9923, 0.5143, 0.9342], ["O", 0.7631, 0.4181, 0.7275], ["O", 0.6677, 0.3564, 0.6092], ["P", 0.723, 0.3901, 0.7592], ["O", 0.8819, 0.6407, 0.6921], ["O", 0.6584, 0.8949, 0.7027], ["O", 0.5677, 0.727, 0.7481], ["O", 0.6714, 0.3037, 0.9659], ["O", 0.0446, 0.9277, 0.6561], ["O", 0.3451, 0.0143, 0.6542], ["P", 0.7725, 0.2355, 0.8489], ["O", 0.2221, 0.4638, 0.6694], ["O", 0.8031, 0.6263, 0.6111], ["O", 0.3188, 0.6894, 0.9655]]}, "structure_after_r2scan": {"lattice_angstrom": [[9.228, 5.328, 0.0], [-9.228, 5.328, 0.0], [0.0, 0.0, 47.573]], "sites_fractional": [["Si", 0.001, 0.5001, 0.5741], ["Si", 0.1726, 0.836, 0.5763], ["Si", 0.0018, 0.0027, 0.5776], ["Si", 0.1653, 0.3352, 0.5747], ["Si", 0.3367, 0.6667, 0.5796], ["Si", 0.3345, 0.1624, 0.5752], ["Si", 0.5018, 0.4975, 0.5768], ["Si", 0.6665, 0.8359, 0.5763], ["Si", 0.4963, 0.998, 0.5751], ["Si", 0.6661, 0.3332, 0.5747], ["Si", 0.8292, 0.6604, 0.5769], ["Si", 0.8346, 0.1685, 0.5737], ["C", 0.1677, 0.6672, 0.5638], ["C", 0.3329, 0.999, 0.5608], ["C", 0.1677, 0.1673, 0.5638], ["C", 0.3355, 0.4985, 0.5641], ["C", 0.5012, 0.8342, 0.5632], ["C", 0.4991, 0.3314, 0.5624], ["C", 0.6665, 0.6673, 0.5638], ["C", 0.8357, 0.0011, 0.5632], ["C", 0.6661, 0.166, 0.5632], ["C", 0.8341, 0.4995, 0.5622], ["C", 0.9988, 0.8318, 0.5657], ["C", 0.0004, 0.3343, 0.5607], ["Si", 0.1674, 0.6671, 0.5237], ["Si", 0.3332, 0.9994, 0.5223], ["Si", 0.167, 0.1668, 0.5234], ["Si", 0.3342, 0.4999, 0.5238], ["Si", 0.4997, 0.833, 0.5236], ["Si", 0.4991, 0.3328, 0.523], ["Si", 0.6662, 0.6667, 0.5236], ["Si", 0.8339, 0.0001, 0.5232], ["Si", 0.6662, 0.1663, 0.523], ["Si", 0.8337, 0.5003, 0.5228], ["Si", 0.9994, 0.8327, 0.5241], ["Si", 0.0003, 0.3337, 0.522], ["C", 0.1667, 0.5, 0.51], ["C", 0.3333, 0.8333, 0.51], ["C", 0.1667, 1.0, 0.51], ["C", 0.3333, 0.3333, 0.51], ["C", 0.5, 0.6667, 0.51], ["C", 0.5, 0.1667, 0.51], ["C", 0.6667, 0.5, 0.51], ["C", 0.8333, 0.8333, 0.51], ["C", 0.6667, 1.0, 0.51], ["C", 0.8333, 0.3333, 0.51], ["C", 0.0, 0.6667, 0.51], ["C", 0.0, 0.1667, 0.51], ["Si", 0.1667, 0.5, 0.4702], ["Si", 0.3333, 0.8333, 0.4702], ["Si", 0.1667, 1.0, 0.4702], ["Si", 0.3333, 0.3333, 0.4702], ["Si", 0.5, 0.6667, 0.4702], ["Si", 0.5, 0.1667, 0.4702], ["Si", 0.6667, 0.5, 0.4702], ["Si", 0.8333, 0.8333, 0.4702], ["Si", 0.6667, 1.0, 0.4702], ["Si", 0.8333, 0.3333, 0.4702], ["Si", 0.0, 0.6667, 0.4702], ["Si", 0.0, 0.1667, 0.4702], ["C", 0.1667, 0.6667, 0.4569], ["C", 0.3333, 0.0, 0.4569], ["C", 0.1667, 0.1667, 0.4569], ["C", 0.3333, 0.5, 0.4569], ["C", 0.5, 0.8333, 0.4569], ["C", 0.5, 0.3333, 0.4569], ["C", 0.6667, 0.6667, 0.4569], ["C", 0.8333, 0.0, 0.4569], ["C", 0.6667, 0.1667, 0.4569], ["C", 0.8333, 0.5, 0.4569], ["C", 0.0, 0.8333, 0.4569], ["C", 0.0, 0.3333, 0.4569], ["Si", 0.1667, 0.6667, 0.4173], ["Si", 0.3333, 0.0, 0.4173], ["Si", 0.1667, 0.1667, 0.4173], ["Si", 0.3333, 0.5, 0.4173], ["Si", 0.5, 0.8333, 0.4173], ["Si", 0.5, 0.3333, 0.4173], ["Si", 0.6667, 0.6667, 0.4173], ["Si", 0.8333, 0.0, 0.4173], ["Si", 0.6667, 0.1667, 0.4173], ["Si", 0.8333, 0.5, 0.4173], ["Si", 0.0, 0.8333, 0.4173], ["Si", 0.0, 0.3333, 0.4173], ["C", 1.0, 0.5, 0.4042], ["C", 0.1667, 0.8333, 0.4042], ["C", 0.0, 0.0, 0.4042], ["C", 0.1667, 0.3333, 0.4042], ["C", 0.3333, 0.6667, 0.4042], ["C", 0.3333, 0.1667, 0.4042], ["C", 0.5, 0.5, 0.4042], ["C", 0.6667, 0.8333, 0.4042], ["C", 0.5, 1.0, 0.4042], ["C", 0.6667, 0.3333, 0.4042], ["C", 0.8333, 0.6667, 0.4042], ["C", 0.8333, 0.1667, 0.4042], ["Si", 1.0, 0.5, 0.3643], ["Si", 0.1667, 0.8333, 0.3643], ["Si", 0.0, 0.0, 0.3643], ["Si", 0.1667, 0.3333, 0.3643], ["Si", 0.3333, 0.6667, 0.3643], ["Si", 0.3333, 0.1667, 0.3643], ["Si", 0.5, 0.5, 0.3643], ["Si", 0.6667, 0.8333, 0.3643], ["Si", 0.5, 1.0, 0.3643], ["Si", 0.6667, 0.3333, 0.3643], ["Si", 0.8333, 0.6667, 0.3643], ["Si", 0.8333, 0.1667, 0.3643], ["C", 0.1667, 0.6667, 0.3511], ["C", 0.3333, 0.0, 0.3511], ["C", 0.1667, 0.1667, 0.3511], ["C", 0.3333, 0.5, 0.3511], ["C", 0.5, 0.8333, 0.3511], ["C", 0.5, 0.3333, 0.3511], ["C", 0.6667, 0.6667, 0.3511], ["C", 0.8333, 0.0, 0.3511], ["C", 0.6667, 0.1667, 0.3511], ["C", 0.8333, 0.5, 0.3511], ["C", 0.0, 0.8333, 0.3511], ["C", 0.0, 0.3333, 0.3511], ["H", 0.1667, 0.6667, 0.3286], ["H", 0.3333, 0.0, 0.3286], ["H", 0.1667, 0.1667, 0.3286], ["H", 0.3333, 0.5, 0.3286], ["H", 0.5, 0.8333, 0.3286], ["H", 0.5, 0.3333, 0.3286], ["H", 0.6667, 0.6667, 0.3286], ["H", 0.8333, 0.0, 0.3286], ["H", 0.6667, 0.1667, 0.3286], ["H", 0.8333, 0.5, 0.3286], ["H", 0.0, 0.8333, 0.3286], ["H", 0.0, 0.3333, 0.3286], ["Si", 0.9969, 0.4984, 0.001], ["Si", 0.1686, 0.8328, 0.0001], ["Si", 0.9991, 0.0024, 0.0002], ["Si", 0.1645, 0.3312, 0.9995], ["Si", 0.3289, 0.6701, 0.9998], ["Si", 0.3268, 0.1658, 0.9975], ["Si", 0.5026, 0.5028, 0.9994], ["Si", 0.664, 0.8272, 0.9992], ["Si", 0.5041, 0.005, 0.0015], ["Si", 0.6648, 0.3289, 0.0006], ["Si", 0.8359, 0.668, 0.0015], ["Si", 0.8287, 0.1652, 0.001], ["C", 0.1631, 0.6649, 0.0139], ["C", 0.3337, 0.0014, 0.0123], ["C", 0.1654, 0.1673, 0.014], ["C", 0.3334, 0.5027, 0.0114], ["C", 0.4997, 0.8332, 0.0124], ["C", 0.4979, 0.3329, 0.0114], ["C", 0.6679, 0.6661, 0.0137], ["C", 0.8286, 0.9969, 0.0125], ["C", 0.6669, 0.1678, 0.0156], ["C", 0.8309, 0.4984, 0.0133], ["C", 0.0026, 0.8354, 0.0129], ["C", 0.9981, 0.3323, 0.0129], ["Si", 0.166, 0.6662, 0.0532], ["Si", 0.3331, 0.0007, 0.0524], ["Si", 0.1667, 0.1667, 0.0528], ["Si", 0.3332, 0.5004, 0.0522], ["Si", 0.5002, 0.8332, 0.0526], ["Si", 0.4991, 0.3329, 0.0521], ["Si", 0.6668, 0.6666, 0.0531], ["Si", 0.832, 0.9991, 0.0526], ["Si", 0.6668, 0.167, 0.0539], ["Si", 0.8325, 0.4992, 0.0531], ["Si", 0.0011, 0.8342, 0.0528], ["Si", 0.9996, 0.3328, 0.0528], ["C", 0.1667, 0.5, 0.066], ["C", 0.3333, 0.8333, 0.066], ["C", 0.1667, 1.0, 0.066], ["C", 0.3333, 0.3333, 0.066], ["C", 0.5, 0.6667, 0.066], ["C", 0.5, 0.1667, 0.066], ["C", 0.6667, 0.5, 0.066], ["C", 0.8333, 0.8333, 0.066], ["C", 0.6667, 1.0, 0.066], ["C", 0.8333, 0.3333, 0.066], ["C", 0.0, 0.6667, 0.066], ["C", 0.0, 0.1667, 0.066], ["Si", 0.1667, 0.5, 0.1059], ["Si", 0.3333, 0.8333, 0.1059], ["Si", 0.1667, 1.0, 0.1059], ["Si", 0.3333, 0.3333, 0.1059], ["Si", 0.5, 0.6667, 0.1059], ["Si", 0.5, 0.1667, 0.1059], ["Si", 0.6667, 0.5, 0.1059], ["Si", 0.8333, 0.8333, 0.1059], ["Si", 0.6667, 1.0, 0.1059], ["Si", 0.8333, 0.3333, 0.1059], ["Si", 0.0, 0.6667, 0.1059], ["Si", 0.0, 0.1667, 0.1059], ["C", 0.1667, 0.6667, 0.1191], ["C", 0.3333, 0.0, 0.1191], ["C", 0.1667, 0.1667, 0.1191], ["C", 0.3333, 0.5, 0.1191], ["C", 0.5, 0.8333, 0.1191], ["C", 0.5, 0.3333, 0.1191], ["C", 0.6667, 0.6667, 0.1191], ["C", 0.8333, 0.0, 0.1191], ["C", 0.6667, 0.1667, 0.1191], ["C", 0.8333, 0.5, 0.1191], ["C", 0.0, 0.8333, 0.1191], ["C", 0.0, 0.3333, 0.1191], ["Si", 0.1667, 0.6667, 0.1588], ["Si", 0.3333, 0.0, 0.1588], ["Si", 0.1667, 0.1667, 0.1588], ["Si", 0.3333, 0.5, 0.1588], ["Si", 0.5, 0.8333, 0.1588], ["Si", 0.5, 0.3333, 0.1588], ["Si", 0.6667, 0.6667, 0.1588], ["Si", 0.8333, 0.0, 0.1588], ["Si", 0.6667, 0.1667, 0.1588], ["Si", 0.8333, 0.5, 0.1588], ["Si", 0.0, 0.8333, 0.1588], ["Si", 0.0, 0.3333, 0.1588], ["C", 1.0, 0.5, 0.1719], ["C", 0.1667, 0.8333, 0.1719], ["C", 0.0, 0.0, 0.1719], ["C", 0.1667, 0.3333, 0.1719], ["C", 0.3333, 0.6667, 0.1719], ["C", 0.3333, 0.1667, 0.1719], ["C", 0.5, 0.5, 0.1719], ["C", 0.6667, 0.8333, 0.1719], ["C", 0.5, 1.0, 0.1719], ["C", 0.6667, 0.3333, 0.1719], ["C", 0.8333, 0.6667, 0.1719], ["C", 0.8333, 0.1667, 0.1719], ["Si", 1.0, 0.5, 0.2117], ["Si", 0.1667, 0.8333, 0.2117], ["Si", 0.0, 0.0, 0.2117], ["Si", 0.1667, 0.3333, 0.2117], ["Si", 0.3333, 0.6667, 0.2117], ["Si", 0.3333, 0.1667, 0.2117], ["Si", 0.5, 0.5, 0.2117], ["Si", 0.6667, 0.8333, 0.2117], ["Si", 0.5, 1.0, 0.2117], ["Si", 0.6667, 0.3333, 0.2117], ["Si", 0.8333, 0.6667, 0.2117], ["Si", 0.8333, 0.1667, 0.2117], ["C", 0.1667, 0.6667, 0.225], ["C", 0.3333, 0.0, 0.225], ["C", 0.1667, 0.1667, 0.225], ["C", 0.3333, 0.5, 0.225], ["C", 0.5, 0.8333, 0.225], ["C", 0.5, 0.3333, 0.225], ["C", 0.6667, 0.6667, 0.225], ["C", 0.8333, 0.0, 0.225], ["C", 0.6667, 0.1667, 0.225], ["C", 0.8333, 0.5, 0.225], ["C", 0.0, 0.8333, 0.225], ["C", 0.0, 0.3333, 0.225], ["H", 0.1667, 0.6667, 0.2475], ["H", 0.3333, 0.0, 0.2475], ["H", 0.1667, 0.1667, 0.2475], ["H", 0.3333, 0.5, 0.2475], ["H", 0.5, 0.8333, 0.2475], ["H", 0.5, 0.3333, 0.2475], ["H", 0.6667, 0.6667, 0.2475], ["H", 0.8333, 0.0, 0.2475], ["H", 0.6667, 0.1667, 0.2475], ["H", 0.8333, 0.5, 0.2475], ["H", 0.0, 0.8333, 0.2475], ["H", 0.0, 0.3333, 0.2475], ["O", 0.1153, 0.0307, 0.8378], ["O", 0.6115, 0.1149, 0.8433], ["P", 0.9911, 0.3337, 0.6204], ["Ti", 0.9738, 0.253, 0.8881], ["Ti", 0.6692, 0.4101, 0.6984], ["O", 0.1881, 0.0821, 0.7209], ["O", 0.3047, 0.1634, 0.964], ["O", 0.8248, 0.7846, 0.7719], ["O", 0.6603, 0.4505, 0.6549], ["O", 0.3667, 0.8819, 0.9259], ["O", 0.11, 0.3562, 0.8684], ["O", 0.6985, 0.169, 0.7618], ["O", 0.0215, 0.8082, 0.8069], ["O", 0.9601, 0.2441, 0.7668], ["O", 0.9947, 0.0119, 0.9665], ["Ti", 0.4322, 0.0537, 0.8249], ["O", 0.2047, 0.867, 0.6103], ["O", 0.443, 0.5649, 0.7024], ["P", 0.0697, 0.9304, 0.726], ["O", 0.0074, 0.7763, 0.8604], ["O", 0.9805, 0.3216, 0.6521], ["O", 0.654, 0.551, 0.7181], ["O", 0.6795, 0.705, 0.6508], ["P", 0.6659, 0.163, 0.9523], ["P", 0.9763, 0.8752, 0.7826], ["O", 0.3359, 0.1382, 0.6096], ["O", 0.5896, 0.8902, 0.6546], ["O", 0.4957, 0.2799, 0.7058], ["O", 0.8462, 0.9832, 0.6507], ["P", 0.6643, 0.4824, 0.6247], ["P", 0.5152, 0.5459, 0.729], ["O", 0.3828, 0.184, 0.8223], ["O", 0.8401, 0.422, 0.7787], ["P", 0.4229, 0.9315, 0.7594], ["O", 0.9897, 0.4996, 0.9665], ["O", 0.9146, 0.8908, 0.721], ["O", 0.0658, 0.17, 0.9138], ["O", 0.8025, 0.1639, 0.9666], ["P", 0.5776, 0.6583, 0.9439], ["O", 0.2813, 0.1809, 0.7743], ["Ti", 0.1362, 0.1614, 0.9455], ["O", 0.0208, 0.0304, 0.7896], ["P", 0.103, 0.3056, 0.6723], ["O", 0.533, 0.0313, 0.9675], ["O", 0.8462, 0.6695, 0.9674], ["O", 0.0122, 0.0236, 0.6118], ["P", 0.173, 0.6259, 0.7537], ["O", 0.4776, 0.0085, 0.6092], ["Ti", 0.1996, 0.1726, 0.8082], ["O", 0.9901, 0.4698, 0.6096], ["P", 0.2647, 0.773, 0.9447], ["O", 0.1284, 0.3342, 0.6093], ["O", 0.8274, 0.3156, 0.8712], ["Ti", 0.0108, 0.3561, 0.7986], ["O", 0.4707, 0.6521, 0.9245], ["O", 0.0807, 0.8833, 0.7573], ["O", 0.8711, 0.5495, 0.9259], ["O", 0.5193, 0.8857, 0.7466], ["P", 0.5703, 0.9112, 0.6888], ["O", 0.5298, 0.4853, 0.6114], ["O", 0.1266, 0.6172, 0.6881], ["O", 0.8557, 0.2562, 0.8213], ["O", 0.9825, 0.8257, 0.9242], ["P", 0.3414, 0.0037, 0.6244], ["O", 0.1397, 0.6444, 0.9267], ["P", 0.0035, 0.0096, 0.6452], ["O", 0.4053, 0.4048, 0.7424], ["O", 0.855, 0.1972, 0.6087], ["O", 0.603, 0.0597, 0.6929], ["O", 0.6666, 0.1604, 0.922], ["P", 0.8119, 0.1188, 0.7581], ["O", 0.7059, 0.6554, 0.9266], ["O", 0.7586, 0.9797, 0.7751], ["O", 0.3426, 0.6642, 0.6119], ["P", 0.03, 0.6548, 0.705], ["O", 0.4505, 0.9806, 0.7904], ["O", 0.0565, 0.2863, 0.7014], ["O", 0.4051, 0.7907, 0.69], ["O", 0.1297, 0.5426, 0.7806], ["O", 0.1559, 0.3204, 0.9656], ["P", 0.864, 0.6924, 0.9349], ["O", 0.97, 0.3782, 0.9206], ["O", 0.2518, 0.5795, 0.7334], ["O", 0.6531, 0.7958, 0.9644], ["P", 0.6926, 0.8424, 0.6428], ["O", 0.817, 0.0697, 0.7288], ["P", 0.096, 0.8773, 0.8387], ["O", 0.5233, 0.5245, 0.9648], ["O", 0.3943, 0.0352, 0.7426], ["O", 0.83, 0.0957, 0.8623], ["O", 0.1013, 0.1721, 0.656], ["O", 0.1458, 0.3131, 0.8096], ["Ti", 0.3841, 0.2112, 0.7428], ["O", 0.6847, 0.8604, 0.6101], ["O", 0.0355, 0.6088, 0.7371], ["O", 0.1779, 0.8196, 0.9656], ["Ti", 0.7339, 0.8629, 0.7413], ["O", 0.1058, 0.8252, 0.708], ["O", 0.2626, 0.7871, 0.7616], ["Ti", 0.2954, 0.5977, 0.694], ["O", 0.571, 0.3058, 0.7637], ["O", 0.2532, 0.8996, 0.8354], ["P", 0.9909, 0.5101, 0.934], ["O", 0.7621, 0.3652, 0.7272], ["O", 0.6668, 0.3512, 0.6092], ["P", 0.7226, 0.3307, 0.7587], ["O", 0.8829, 0.5888, 0.6933], ["O", 0.6561, 0.8476, 0.7027], ["O", 0.569, 0.6748, 0.7487], ["O", 0.669, 0.3023, 0.9662], ["O", 0.0401, 0.9057, 0.656], ["O", 0.349, 0.0107, 0.6545], ["P", 0.7749, 0.1931, 0.8504], ["O", 0.2401, 0.4436, 0.6645], ["O", 0.8015, 0.6199, 0.6115], ["O", 0.317, 0.6908, 0.9655]]}, "definitions": "The barrier for holes is the channel's valence edge less the insulator's, and that for electrons is the insulator's conduction edge less the channel's. By our own rule, the glass's valence edge passes over one filled level for every 20 anions, which in oxides usually puts it 0.2 to 0.7 eV under the highest, and with nitrogen can put it further. Its conduction edge passes over up to as many empty levels that are spread over fewer than ten atoms.", "run_times": ["r²SCAN and HSE06 on the channel's crystal (8 atoms): 8 s on 16 vCPUs (Intel Xeon).", "melt, quench and vibrations of the glass with PET-MAD, 6 runs (107 atoms): 1,302 to 2,799 s each on 4 vCPUs (AMD EPYC, Intel Xeon).", "r²SCAN relaxation of the glass in the DFT code, 6 runs (107 atoms): 359 to 962 s each on 16 vCPUs (AMD EPYC).", "levels of the glass in the DFT code, once with HSE06 and twice with dielectric-dependent PBE0, 6 runs (107 atoms): 219 to 554 s each on 16 vCPUs (AMD EPYC, Intel Xeon).", "melt and quench of the insulator on the channel with PET-MAD, 10 runs (284 atoms): 1,293 to 3,192 s each on 16 vCPUs (AMD EPYC).", "r²SCAN relaxation of the stack in the DFT code, 10 runs (380 atoms): 332 to 825 s each on 16 vCPUs (AMD EPYC, Intel Xeon)."]}